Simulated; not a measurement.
{"material": "amorphous Zr₄₇Hf₄₀Sc₁₃ oxide", "family": "amorphous high-κ oxides", "design": {"base": "Zr", "second": "Hf", "second_percent": 40, "third": "Sc", "third_percent": 13, "fourth": null, "fourth_percent": 0, "nitrogen": 0}, "nominal_atomic_percent": {"Hf": 13.63, "O": 65.93, "Sc": 4.43, "Zr": 16.01}, "method": "One cell of this glass, which learned potentials quenched from the melt and DFT then relaxed. One cell's values scatter about the glass's. Springs kept the hot anions from pairing. So fast a quench leaves more disorder than a real glass has, and the composition may really crystallise or unmix. VASP then calculated the cells in r²SCAN+rVV10 at one k-point, without spin. A cell counts as relaxed if no force is over 0.15 eV/Å. A learned potential proposes how the ions follow a strain or a field, and directions in which it slides are pinned. That can leave one cell's modulus a fifth too high. The moduli are Voigt's averages, an upper bound. Neighbours are counted within 1.32 times the cation's usual distance to its three nearest anions, and their means are over the cations. The mean bond length averages each kind of bond's median. The formation energy is from the elements' crystals and molecules, whose runs had their own cutoff and k-meshes, with no correction. The electrons' responses are plain r²SCAN's. The spectrum is of independent electrons on a finer mesh, with the empty bands raised by HSE06's shift. Tauc's line is fitted where α is 30,000 to 200,000 per cm, and no gap is given where it ends well below the cells' lowest transitions. The index is at 633 nm, from ε∞ in a finite field, with that spectrum's dispersion.", "check_against_measurements": {"summary": "Against measurements on dense films and bulk glasses of oxides and oxynitrides, this method's mean error, and its root-mean-square error in a change, were: density 1% low and 5% (45 cases); Young's modulus 18% low and 21% (29 cases); index 1% high and 3% (34 cases); dielectric constant κ 3% low and 37% (76 cases); Tauc gap 13% low and 23% (31 cases, and 1 with no value). Over amorphous materials of all sorts, they were 1% high and 2% for 50 bond lengths, and 1% high and 13% for 53 coordination numbers. No formation energy or thermal conductivity was compared.", "properties": {"density": {"bar": "met", "least_change_taken_as_resolved": "12%"}, "Young's modulus": {"bar": "missed, with an error in a change of 21% (23% among films), against a bar of 11% and 64% for predicting no change", "least_change_taken_as_resolved": "26%"}, "refractive index": {"bar": "missed, with an error in a change of 4.1% among films, against a bar of 3.5% and 19% for predicting no change", "least_change_taken_as_resolved": "7%"}, "dielectric constant κ": {"bar": "missed, with an error in a change of 37% (45% among films), against a bar of 15% and 90% for predicting no change", "least_change_taken_as_resolved": "57%"}, "Tauc gap": {"bar": "missed, with an error in a change of 23%, against a bar of 9% and 39% for predicting no change", "least_change_taken_as_resolved": "26%"}, "mean bond length": {"bar": "missed, with an error in a change of 2.7% among films, against a bar of 2% and 22% for predicting no change", "least_change_taken_as_resolved": "4%"}, "mean coordination number": {"bar": "missed, with an error in a change of 13% (15% among films), against a bar of 10% and 69% for predicting no change", "least_change_taken_as_resolved": "17%"}}}, "known_limit": "In the comparison with measurements, five of nine films with much La or Zr had a calculated κ of 1.6 to 1.8 times the measured one, though two of LaLuO₃ had a third too little. So a rise in κ that comes from adding either may not be real.", "atoms_in_the_cell": {"Hf": 14, "O": 66, "Sc": 4, "Zr": 16}, "density_g_per_cm3": 6.778, "youngs_modulus_gpa": 117.855, "mean_coordination": 6.265, "mean_bond_length_angstrom": 2.109, "formation_energy_ev_per_atom": -3.693, "static_dielectric_constant": 20.17, "refractive_index": 2.108, "tauc_gap_ev": 5.394, "bulk_modulus_gpa": 121.098, "shear_modulus_gpa": 44.048, "electronic_dielectric_constant": 4.302, "hse06_gap_between_levels_at_gamma_ev": 5.244, "failures": [], "structure_from_the_learned_potential": {"cubic_cell_side_angstrom": 10.861, "positions_angstrom": {"Hf": [[1.373, 2.322, 10.709], [10.271, 9.684, 1.162], [2.801, 10.542, 1.634], [6.413, 0.537, 7.101], [0.382, 0.64, 6.38], [6.23, 3.459, 9.018], [7.881, 7.929, 2.779], [1.166, 7.81, 6.584], [4.123, 8.344, 8.871], [4.519, 0.61, 9.908], [3.077, 2.502, 7.665], [7.34, 9.409, 9.731], [7.262, 6.194, 10.267], [10.496, 6.439, 3.743]], "O": [[4.566, 4.78, 2.714], [3.657, 6.445, 8.325], [1.64, 6.779, 4.884], [5.924, 7.962, 3.432], [1.132, 5.967, 10.396], [8.153, 9.137, 1.054], [4.436, 2.391, 5.176], [4.939, 1.588, 8.062], [8.857, 2.571, 3.972], [1.02, 6.141, 7.761], [7.483, 2.034, 8.214], [6.54, 5.485, 8.412], [5.008, 7.798, 6.878], [5.376, 10.287, 5.634], [6.219, 10.767, 0.002], [6.688, 4.794, 5.77], [2.565, 1.232, 9.201], [6.903, 0.128, 2.971], [0.403, 9.566, 5.814], [2.065, 3.564, 6.223], [9.221, 0.248, 6.052], [0.496, 1.555, 4.507], [9.486, 0.199, 2.391], [5.829, 7.939, 10.191], [9.993, 7.994, 2.494], [1.807, 3.644, 8.868], [4.926, 4.905, 10.649], [0.062, 0.19, 8.34], [3.399, 1.433, 0.802], [5.483, 2.407, 2.767], [4.38, 4.05, 8.087], [5.388, 10.013, 8.589], [4.507, 9.601, 1.846], [2.376, 1.007, 6.411], [9.469, 5.324, 7.763], [10.34, 2.794, 9.96], [7.809, 10.054, 7.825], [2.634, 3.827, 0.502], [4.179, 5.274, 5.224], [0.305, 8.463, 10.524], [1.348, 9.179, 1.958], [8.344, 7.692, 9.394], [8.11, 9.213, 4.548], [6.838, 1.4, 5.296], [6.863, 6.723, 1.375], [9.735, 4.827, 2.461], [3.203, 0.587, 3.448], [7.634, 7.533, 6.493], [3.288, 9.829, 10.333], [0.215, 2.786, 1.501], [10.451, 8.324, 7.92], [10.4, 4.711, 5.143], [10.431, 2.44, 7.197], [8.922, 0.009, 10.352], [3.331, 7.158, 2.409], [10.11, 7.282, 5.627], [7.584, 4.156, 10.311], [8.397, 6.386, 3.989], [2.351, 8.858, 7.975], [1.947, 3.743, 3.551], [9.29, 5.861, 10.748], [0.945, 0.27, 0.353], [8.147, 2.494, 1.235], [3.386, 7.238, 10.75], [5.474, 2.359, 10.515], [1.14, 5.998, 2.428]], "Sc": [[5.526, 3.902, 4.31], [9.411, 1.473, 8.777], [6.15, 8.49, 5.344], [1.357, 10.022, 9.399]], "Zr": [[5.27, 0.74, 3.973], [4.507, 3.381, 1.18], [10.385, 6.758, 9.235], [0.348, 4.281, 7.059], [7.727, 0.633, 1.154], [1.653, 7.311, 1.033], [9.392, 3.912, 0.616], [2.48, 2.145, 4.62], [4.984, 7.712, 1.443], [8.522, 0.682, 4.222], [3.004, 5.206, 9.756], [5.083, 5.784, 6.977], [2.866, 5.627, 3.666], [10.6, 3.269, 3.431], [9.168, 9.02, 6.415], [8.442, 5.786, 6.033]]}}, "structure_relaxed_by_dft": {"cubic_cell_side_angstrom": 10.836, "positions_angstrom": {"Hf": [[1.385, 2.289, 10.658], [10.261, 9.696, 1.153], [2.907, 10.405, 1.556], [6.463, 0.505, 7.094], [0.385, 0.648, 6.36], [6.303, 3.428, 8.851], [7.815, 7.905, 2.743], [1.151, 7.81, 6.581], [4.12, 8.38, 8.862], [4.509, 0.694, 9.853], [3.129, 2.564, 7.563], [7.289, 9.367, 9.769], [7.211, 6.149, 10.235], [10.416, 6.44, 3.779]], "O": [[4.607, 4.918, 2.713], [3.685, 6.458, 8.349], [1.623, 6.788, 4.891], [5.884, 7.857, 3.421], [1.022, 5.881, 10.448], [8.102, 9.138, 1.054], [4.402, 2.416, 5.197], [5.003, 1.617, 7.977], [8.884, 2.558, 3.954], [1.031, 6.164, 7.798], [7.548, 1.987, 8.164], [6.572, 5.466, 8.361], [4.98, 7.833, 6.878], [5.421, 10.273, 5.621], [6.226, 0.039, 10.808], [6.675, 4.728, 5.802], [2.636, 1.375, 9.153], [6.891, 0.162, 2.976], [0.365, 9.545, 5.798], [2.039, 3.552, 6.119], [9.174, 0.244, 6.1], [0.491, 1.515, 4.469], [9.485, 0.195, 2.412], [5.788, 7.89, 10.165], [9.978, 7.941, 2.44], [1.794, 3.714, 8.747], [4.868, 5.232, 0.012], [0.136, 0.219, 8.329], [3.473, 1.382, 0.811], [5.449, 2.485, 2.782], [4.418, 4.079, 8.076], [5.403, 10.019, 8.581], [4.483, 9.285, 1.641], [2.376, 1.006, 6.387], [9.461, 5.297, 7.766], [10.345, 2.779, 9.923], [7.819, 9.989, 7.87], [2.676, 3.79, 0.422], [4.179, 5.285, 5.249], [0.254, 8.409, 10.52], [1.35, 9.171, 1.946], [8.302, 7.667, 9.378], [8.072, 9.191, 4.547], [6.853, 1.449, 5.309], [6.902, 6.657, 1.375], [9.618, 4.786, 2.458], [3.307, 0.484, 3.411], [7.582, 7.484, 6.487], [3.265, 9.872, 10.216], [0.248, 2.812, 1.485], [10.449, 8.366, 7.954], [10.39, 4.709, 5.123], [10.41, 2.432, 7.164], [8.957, 10.83, 10.365], [3.168, 7.082, 2.437], [10.074, 7.245, 5.687], [7.538, 4.116, 10.252], [8.356, 6.394, 4.012], [2.351, 8.844, 7.924], [2.055, 3.639, 3.467], [9.221, 5.835, 10.72], [0.963, 0.254, 0.306], [8.11, 2.507, 1.234], [3.187, 7.284, 10.718], [5.363, 2.548, 10.379], [1.051, 5.846, 2.51]], "Sc": [[5.513, 3.949, 4.319], [9.432, 1.434, 8.773], [6.125, 8.454, 5.304], [1.292, 9.881, 9.365]], "Zr": [[5.31, 0.796, 4.022], [4.53, 3.46, 1.186], [10.315, 6.749, 9.229], [0.393, 4.26, 7.091], [7.731, 0.641, 1.17], [1.506, 7.243, 1.134], [9.37, 3.904, 0.609], [2.485, 2.024, 4.542], [4.89, 7.321, 1.405], [8.539, 0.687, 4.239], [2.903, 5.29, 9.766], [5.079, 5.819, 6.988], [2.812, 5.571, 3.722], [10.614, 3.307, 3.415], [9.119, 8.985, 6.437], [8.418, 5.737, 6.047]]}}, "run_times": ["melt and quench on the learned potential PET-MAD-S 1.6 (with VASP's single points, to correct its pressure), 6 runs (97 to 102 atoms): 8,194 to 12,671 s each on 4 vCPUs (AMD EPYC).", "r²SCAN+rVV10 relaxation in VASP, 6 runs (97 to 102 atoms): 591 to 2,123 s each on 16 vCPUs (AMD EPYC, Intel Xeon).", "r²SCAN response to a field in VASP, 4 runs (97 to 102 atoms): 1,124 to 5,364 s each on 16 vCPUs (AMD EPYC, Intel Xeon).", "r²SCAN+rVV10 force constants in VASP, 4 runs (97 to 102 atoms): 554 to 2,565 s each on 16 vCPUs (AMD EPYC, Intel Xeon).", "r²SCAN+rVV10 elastic constants in VASP, 6 runs (97 to 102 atoms): 1,121 to 1,896 s each on 16 vCPUs (AMD EPYC, Intel Xeon).", "HSE06 levels in VASP, 4 runs (97 to 102 atoms): 191 to 422 s each on 16 vCPUs (AMD EPYC, Intel Xeon).", "r²SCAN optical spectrum in VASP, 4 runs (97 to 102 atoms): 571 to 1,527 s each on 16 vCPUs (AMD EPYC, Intel Xeon)."]}